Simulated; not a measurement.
{"material": "amorphous In₆₈Zn₃₂ oxide", "family": "amorphous oxide semiconductors", "design": {"base": "In", "second": "Zn", "second_percent": 32, "third": null, "third_percent": 0, "fourth": null, "fourth_percent": 0}, "nominal_atomic_percent": {"In": 29.06, "O": 57.26, "Zn": 13.68}, "method": "One cell of this glass, which learned potentials quenched from the melt and DFT then relaxed. One cell's values scatter about the glass's. Springs kept the hot anions from pairing. So fast a quench leaves more disorder than a real glass has, and the composition may really crystallise or unmix. VASP then calculated the cells in r²SCAN+rVV10 at one k-point, without spin. A cell counts as relaxed if no force is over 0.15 eV/Å. A learned potential proposes how the ions follow a strain or a field, and directions in which it slides are pinned. That can leave one cell's modulus a fifth too high. The moduli are Voigt's averages, an upper bound. Neighbours are counted within 1.32 times the cation's usual distance to its three nearest anions, and their means are over the cations. The mean bond length averages each kind of bond's median. The formation energy is from the elements' crystals and molecules, whose runs had their own cutoff and k-meshes, with no correction. The electrons' responses are plain r²SCAN's. ε∞ is from our DFT code, by perturbation theory on a 3×3×3 mesh, with the cells as VASP had relaxed them. The ions' part of κ is VASP's, with Born charges from a finite field at one k-point. The spectrum is VASP's, of independent electrons on a 3×3×3 mesh, with the empty bands raised by HSE06's shift. Tauc's line is fitted where α is 30,000 to 200,000 per cm, and no gap is given where it ends well below the cells' lowest transitions. The index is at 633 nm, from our DFT code's ε∞, with that spectrum's dispersion.", "check_against_measurements": {"summary": "Against measurements on dense films and bulk glasses of oxides and oxynitrides, this method's mean error, and its root-mean-square error in a change, were: density 1% low and 5% (45 cases); Young's modulus 18% low and 21% (29 cases); index 1% high and 3% (34 cases); dielectric constant κ 3% low and 37% (76 cases); Tauc gap 13% low and 23% (31 cases, and 1 with no value). Over amorphous materials of all sorts, they were 1% high and 2% for 50 bond lengths, and 1% high and 13% for 53 coordination numbers. No formation energy or thermal conductivity was compared. Those cases had ε∞ from VASP's finite field at one k-point, so the index and κ with our DFT code's ε∞ haven't been compared with measurements.", "properties": {"density": {"bar": "met", "least_change_taken_as_resolved": "12%"}, "Young's modulus": {"bar": "missed, with an error in a change of 21% (23% among films), against a bar of 11% and 64% for predicting no change", "least_change_taken_as_resolved": "26%"}, "refractive index": {"bar": "missed, with an error in a change of 4.1% among films, against a bar of 3.5% and 19% for predicting no change", "least_change_taken_as_resolved": "7%"}, "dielectric constant κ": {"bar": "missed, with an error in a change of 37% (45% among films), against a bar of 15% and 90% for predicting no change", "least_change_taken_as_resolved": "57%"}, "mean bond length": {"bar": "missed, with an error in a change of 2.7% among films, against a bar of 2% and 22% for predicting no change", "least_change_taken_as_resolved": "4%"}, "mean coordination number": {"bar": "missed, with an error in a change of 13% (15% among films), against a bar of 10% and 69% for predicting no change", "least_change_taken_as_resolved": "17%"}}}, "atoms_in_the_cell": {"In": 30, "O": 59, "Zn": 14}, "density_g_per_cm3": 6.531, "youngs_modulus_gpa": 104.857, "mean_coordination": 5.227, "mean_bond_length_angstrom": 2.118, "formation_energy_ev_per_atom": -1.702, "static_dielectric_constant": 15.429, "refractive_index": 2.205, "bulk_modulus_gpa": 108.556, "shear_modulus_gpa": 39.155, "electronic_dielectric_constant": 4.56, "hse06_gap_between_levels_at_gamma_ev": 1.712, "failures": [], "structure_from_the_learned_potential": {"cubic_cell_side_angstrom": 11.074, "positions_angstrom": {"In": [[9.176, 8.155, 3.634], [7.274, 1.898, 5.953], [1.733, 4.492, 6.045], [2.041, 3.026, 3.324], [0.23, 11.014, 2.437], [5.737, 10.389, 7.332], [10.403, 2.148, 5.437], [7.79, 4.002, 9.214], [9.11, 5.415, 6.435], [3.065, 10.705, 1.626], [2.466, 2.584, 0.22], [3.759, 7.705, 0.321], [5.303, 1.84, 9.201], [1.733, 7.357, 3.547], [8.609, 9.192, 0.491], [10.848, 0.839, 10.606], [0.394, 8.975, 10.033], [5.547, 3.132, 1.137], [8.275, 0.77, 2.484], [4.885, 1.894, 3.975], [1.49, 5.574, 0.475], [8.494, 0.685, 8.66], [6.707, 7.195, 8.78], [7.595, 4.27, 3.615], [4.332, 4.873, 9.07], [4.353, 5.608, 3.22], [1.425, 10.093, 5.117], [5.932, 9.45, 2.864], [6.776, 7.38, 5.63], [6.64, 6.616, 0.741]], "O": [[3.144, 2.693, 5.097], [2.809, 6.557, 1.876], [7.278, 8.975, 4.36], [6.819, 2.299, 2.601], [0.982, 10.663, 9.005], [6.889, 8.476, 10.485], [3.003, 4.481, 10.589], [6.132, 5.287, 7.922], [8.206, 7.487, 1.839], [1.046, 2.275, 9.839], [8.235, 6.193, 4.56], [6.15, 5.042, 2.117], [9.48, 9.954, 2.41], [4.977, 6.297, 5.215], [10.853, 6.924, 2.918], [0.953, 10.397, 0.574], [4.332, 1.648, 0.117], [7.887, 5.907, 10.203], [1.854, 9.513, 3.079], [1.87, 7.379, 10.506], [4.589, 11.029, 3.068], [8.734, 3.538, 5.486], [9.333, 2.34, 9.775], [4.051, 3.422, 2.6], [10.378, 9.048, 5.254], [6.073, 3.489, 4.937], [4.068, 9.715, 0.167], [10.6, 5.074, 11.0], [10.058, 7.782, 10.958], [3.164, 8.362, 8.133], [5.049, 6.535, 10.27], [2.197, 0.158, 6.595], [2.914, 5.635, 7.461], [7.689, 10.841, 6.908], [5.648, 8.328, 7.16], [0.422, 0.68, 4.341], [4.317, 3.15, 7.764], [0.073, 7.513, 8.375], [0.662, 2.992, 7.105], [8.185, 7.144, 7.213], [9.579, 4.778, 8.348], [2.007, 1.348, 1.987], [0.385, 3.594, 4.39], [11.044, 5.878, 5.757], [9.291, 4.564, 2.424], [8.622, 0.954, 4.552], [7.029, 10.492, 1.383], [5.189, 7.678, 2.075], [10.022, 1.519, 1.487], [7.188, 2.384, 7.976], [2.0, 8.076, 5.521], [4.174, 0.347, 8.234], [6.002, 3.595, 10.264], [5.4, 0.87, 5.77], [6.549, 0.125, 9.38], [9.466, 10.442, 10.08], [10.064, 0.798, 7.063], [2.457, 5.39, 4.209], [1.192, 3.793, 1.554]], "Zn": [[3.732, 7.402, 6.533], [3.598, 1.589, 6.666], [5.234, 4.455, 6.386], [10.588, 5.202, 3.835], [2.71, 10.155, 8.285], [9.198, 10.472, 5.798], [10.837, 3.401, 8.864], [0.119, 7.702, 6.463], [9.84, 6.381, 9.526], [9.699, 6.295, 1.265], [5.869, 10.171, 10.799], [1.945, 6.954, 8.55], [0.84, 1.065, 7.72], [10.324, 3.451, 1.191]]}}, "structure_relaxed_by_dft": {"cubic_cell_side_angstrom": 11.048, "positions_angstrom": {"In": [[9.163, 8.123, 3.613], [7.258, 1.898, 5.931], [1.725, 4.499, 6.033], [2.0, 2.956, 3.333], [0.232, 10.979, 2.436], [5.725, 10.364, 7.324], [10.38, 2.15, 5.444], [7.779, 3.984, 9.199], [9.092, 5.407, 6.408], [3.069, 10.677, 1.607], [2.463, 2.59, 0.232], [3.742, 7.689, 0.302], [5.287, 1.839, 9.186], [1.736, 7.348, 3.549], [8.577, 9.166, 0.486], [10.832, 0.818, 10.577], [0.391, 8.937, 10.019], [5.536, 3.114, 1.138], [8.26, 0.762, 2.474], [4.863, 1.895, 3.967], [1.474, 5.565, 0.511], [8.478, 0.687, 8.639], [6.687, 7.178, 8.754], [7.579, 4.256, 3.592], [4.321, 4.862, 9.05], [4.329, 5.575, 3.22], [1.43, 10.088, 5.108], [5.921, 9.429, 2.873], [6.762, 7.36, 5.611], [6.613, 6.595, 0.742]], "O": [[3.132, 2.713, 5.099], [2.815, 6.541, 1.877], [7.281, 8.964, 4.361], [6.814, 2.29, 2.594], [0.964, 10.624, 8.982], [6.869, 8.455, 10.446], [2.996, 4.481, 10.581], [6.131, 5.278, 7.895], [8.176, 7.468, 1.837], [1.064, 2.251, 9.808], [8.223, 6.18, 4.532], [6.121, 5.021, 2.111], [9.461, 9.924, 2.407], [4.971, 6.278, 5.194], [10.84, 6.91, 2.881], [0.952, 10.342, 0.574], [4.322, 1.632, 0.122], [7.87, 5.879, 10.191], [1.865, 9.496, 3.078], [1.844, 7.352, 10.495], [4.568, 11.002, 3.073], [8.708, 3.536, 5.458], [9.313, 2.343, 9.774], [4.015, 3.398, 2.583], [10.37, 9.037, 5.217], [6.049, 3.486, 4.91], [4.043, 9.696, 0.135], [10.595, 5.03, 10.918], [10.019, 7.754, 10.93], [3.177, 8.331, 8.177], [5.035, 6.513, 10.238], [2.194, 0.159, 6.597], [2.909, 5.623, 7.454], [7.672, 10.799, 6.896], [5.622, 8.311, 7.123], [0.48, 0.737, 4.318], [4.304, 3.15, 7.75], [0.065, 7.501, 8.355], [0.669, 3.005, 7.106], [8.176, 7.144, 7.197], [9.549, 4.762, 8.31], [1.996, 1.331, 1.961], [0.369, 3.593, 4.388], [11.022, 5.881, 5.738], [9.256, 4.553, 2.377], [8.618, 0.953, 4.539], [7.007, 10.463, 1.384], [5.177, 7.674, 2.058], [10.005, 1.501, 1.473], [7.173, 2.38, 7.952], [2.016, 8.081, 5.528], [4.163, 0.347, 8.227], [5.984, 3.592, 10.243], [5.383, 0.859, 5.754], [6.543, 0.14, 9.368], [9.431, 10.412, 10.054], [10.042, 0.798, 7.055], [2.443, 5.399, 4.215], [1.174, 3.782, 1.574]], "Zn": [[3.722, 7.402, 6.531], [3.581, 1.59, 6.658], [5.215, 4.45, 6.363], [10.566, 5.19, 3.797], [2.707, 10.125, 8.297], [9.165, 10.433, 5.776], [10.829, 3.423, 8.878], [0.129, 7.703, 6.448], [9.803, 6.367, 9.481], [9.656, 6.259, 1.223], [5.851, 10.152, 10.774], [1.931, 6.921, 8.541], [0.852, 1.087, 7.725], [10.285, 3.427, 1.147]]}}, "run_times": ["r²SCAN response to a field in our DFT code, 4 runs (103 atoms): 30 to 35 s each on one H100."]}